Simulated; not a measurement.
{"formula": "Ti3Ni3Ge2Si", "space_group": "P-62m", "property": "magnetic moments under pressure", "method": {"name": "r²SCAN, from cells of slightly less and more volume with the shape and atoms relaxed, at 0 K", "program": "dft", "known_error": "In our tests of r²SCAN on three strongly magnetic metals, the net moment's fall with pressure was within 12% of the measured one in two of them, but three times too small in YFe₂, and in 29 crystals whose d ln m/d ln V was 1 or more, another meta-GGA found no magnetic order in half, and typically differed by a factor of two in the rest."}, "caution": "The crystal's structure or ground state is in some doubt; see the notes after the results.", "values": {"log_moment_slope_with_log_volume": null, "hydrostatic_bulk_modulus_GPa": 177}, "structure": {"cell": {"a": 6.174, "c": 3.658}, "sites": [["Ti", "3f", 0.4185, 0, 0], ["Ni", "3g", 0.7586, 0, 0.5], ["Ge", "2d", "1/3", "2/3", 0.5], ["Si", "1a", 0, 0, 0]], "relaxed_in": "r²SCAN", "starting_structure": "a calculated one from the Open Quantum Materials Database"}, "ground_state": {"method": "r²SCAN", "program": "dft", "energy_above_hull_meV_per_atom": 60, "magnetic_order": "ferromagnetic", "kind_of_order_is_decided_in_this_method": false}, "notes_on_the_results": {"notes": ["With 2% less and more volume (steps of 0.02 in ln V), and the shape and atoms relaxed, in the same magnetic order, the pressure changes by +3.70 and −3.39 GPa, which is a bulk modulus of 177 GPa. Each 1% of volume changes a by 0.34% and c by 0.32%.", "The moments are too weak for a slope, at 0.046 μB per atom. From the squeezed cell to the stretched one, the integral of the spin density's size is 0.044, 0.046 and 0.047 μB per atom.", "The remaining notes are on the crystal's structure and ground state.", "The magnetic order is undecided, since the lowest states are too close to rank with confidence. DFT often gives a metal weak moments that the real one lacks, so this one's may not be real."]}, "run_times": {"this_property": ["r²SCAN relaxation in a fixed cell, 7 runs (9 atoms, 896 k-points, spin-polarised): from 17 s (1 step) to 31 s (4 steps) on 16 vCPUs (AMD EPYC), summing to 2.7 min."]}}